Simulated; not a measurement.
{"formula": "Rb3Sb2Br9", "space_group": "P-3m1", "property": "relaxed structure and ground state", "method": {"name": "PBE+D3", "program": "dft", "in_general": "The crystal is relaxed with density functional theory in a plane-wave PAW code, using PBE+D3, with spin. That is PBE, a GGA functional, with the D3(BJ) correction for dispersion forces. DFT starts from a learned potential's guess (PET-MAD or PET-OMat) where that lies near the starting structure, and from the starting structure too where the guess goes far. A few collinear magnetic orders are tried wherever a moment survives, and the relaxation keeps the starting symmetry unless such an order lowers it. All this is at 0 K, for perfectly ordered crystals, without zero-point energy, spin–orbit coupling or a Hubbard U."}, "structure": {"cell": {"a": 7.787, "c": 9.652}, "sites": [["Rb", "1a", 0, 0, 0], ["Rb", "2d", "1/3", "2/3", 0.3329], ["Sb", "2d", "1/3", "2/3", 0.8084], ["Br", "3e", 0.5, 0, 0], ["Br", "6i", 0.1658, 0.8342, 0.6592]], "relaxed_in": "PBE+D3", "starting_structure": "a calculated one from the Materials Project", "before_relaxation": {"space_group": "P-3m1", "cell": {"a": 7.853, "c": 9.705}, "sites": [["Rb", "1a", 0, 0, 0], ["Rb", "2d", "1/3", "2/3", 0.3326], ["Sb", "2d", "1/3", "2/3", 0.8093], ["Br", "3e", 0.5, 0, 0], ["Br", "6i", 0.1687, 0.8313, 0.6597]]}}, "values": {"volume_Å3_per_atom": 36.21, "density_g_per_cm3": 3.99, "formation_energy_eV_per_atom": -1.163, "band_gap_eV": 1.79, "least_direct_gap_eV": 1.79, "magnetic_order": "none"}, "notes_on_the_results": {"notes": ["Relaxed Rb₃Sb₂Br₉: space group P-3m1, 14 atoms in the primitive cell, 36.21 Å³ per atom, 3.99 g/cm³", "Neighbours: Rb1 has 12 Br (6 at 3.89 and 6 at 3.98 Å) [RbBr₁₂ cuboctahedron]. Rb2 has 12 Br (3 at 3.88, 6 at 3.89 and 3 at 3.92 Å) [RbBr₁₂ cuboctahedron]. Sb has 6 Br (3 at 2.68 and 3 at 2.91 Å) [SbBr₆ octahedron, angles 84 to 94°]. Br1 has 2 Sb at 2.91 Å (180° apart) and 4 Rb (2 at 3.89 and 2 at 3.92 Å). Br2 has 1 Sb at 2.68 Å and 4 Rb (1 at 3.88, 2 at 3.89 and 1 at 3.98 Å).", "Formation energy: −1.163 eV per atom, from bcc Rb (space group Im-3m), rhombohedral Sb (space group R-3m) and solid Br₂ (space group Cmce).", "Magnetism: no moments survive from a start with parallel spins.", "Band gap (PBE+D3): 1.79 eV, direct, at Γ. The valence bands are as high at a point near k = (0.1, 0.03, 0), to within 0.01 eV. Here k is in the reciprocal axes of the conventional cell."]}, "run_times": {"this_calculation": ["PBE+D3 single point (14 atoms, 18 k-points, spin-polarised): 14 s on 4 vCPUs (Intel Xeon).", "PBE+D3 relaxation (14 atoms, 18 k-points, 9 steps): 33 s on 4 vCPUs (Intel Xeon).", "PBE+D3 relaxation (14 atoms, 100 k-points, 2 steps): 5 s on 16 vCPUs (Intel Xeon).", "PBE+D3 single point with band energies, 4 runs (14 atoms, 18 k-points): from 11 s (bands at 21 k-points) to 20 s (bands at 44 k-points) on 4 vCPUs (Intel Xeon), summing to 65 s.", "s-dftd3, D3 dispersion energies at several volumes (14 atoms): 1 s on 4 vCPUs (AMD EPYC).", "Together these used 8.9 vCPU-minutes."]}}